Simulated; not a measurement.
{"formula": "Mg2Ag4Zn", "space_group": "Cmmm", "property": "plasma frequency and Fermi velocity", "method": {"name": "r²SCAN", "program": "The DFT code and BoltzTraP2 26.3.1", "known_error": "In our tests on 28 metals, its plasma frequencies missed the measured ones by 13% in the median and were mostly too high, most of all in the magnets Fe and FeSn, at 1.7 and 2.6 times the measured."}, "notes": ["BoltzTraP2 interpolated the bands from 1782 irreducible k-points. The sums over the Fermi surface are at 300 K, without spin–orbit coupling. The plasma frequency is Drude's, unscreened. All electrons are taken to have one mean free path λ, which isn't calculated. Correlations that make electrons heavier are left out."], "values": {"plasma_frequency_eV": 6.86, "rms_fermi_velocity_1e5_m_per_s": 10.4, "resistivity_times_mean_free_path_1e-16_ohm_m2": 11.4, "lowest_plasma_frequency_eV": 5.81, "highest_plasma_frequency_eV": 8.17, "resistivity_times_mean_free_path_along_best_axis_1e-16_ohm_m2": 8.65, "resistivity_times_mean_free_path_along_worst_axis_1e-16_ohm_m2": 14.5}, "structure": {"cell": {"a": 7.654, "b": 8.088, "c": 4.183}, "sites": [["Mg", "4g", 0.2044, 0, 0], ["Ag", "4f", 0.25, 0.25, 0.5], ["Ag", "4i", 0, 0.2898, 0], ["Zn", "2c", 0.5, 0, 0.5]], "relaxed_in": "r²SCAN", "starting_structure": "a calculated one from the Alexandria database"}, "ground_state": {"method": "r²SCAN", "program": "dft", "energy_above_hull_meV_per_atom": 97, "magnetic_order": "none"}, "notes_on_the_results": {"notes": ["The plasma frequency is 8.17 eV along c, 6.37 along b and 5.81 along a, with a root mean square of 6.86. On their own k-mesh, these sums have 0.31 states per eV and atom at the Fermi level.", "The resistivity times λ is 8.65 × 10⁻¹⁶ Ω m² along c, 12.7 along b and 14.5 along a, with a harmonic mean of 11.4."]}, "run_times": {"this_property": ["r²SCAN single point with band energies (7 atoms, 336 k-points, bands at 111 k-points): 26 s on 4 vCPUs (Intel Xeon).", "r²SCAN single point with band energies, 7 runs (7 atoms, 336 k-points): from 8 s (bands at 258 k-points) to 21 s (bands at 891 k-points) on 16 vCPUs, summing to 99 s.", "BoltzTraP2, band interpolation and Boltzmann transport, 4 runs (7 atoms, 5 bands): from 10 s (111 irreducible k-points) to 23 s (1,782 irreducible k-points) on 4 vCPUs (Intel Xeon), summing to 57 s.", "Together these used 32 vCPU-minutes."]}}